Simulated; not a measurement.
{"conductor": "NiAl (CsCl type)", "boundary": "Σ3 (112)[1-10] symmetric tilt boundary", "disorientation_deg": 60.0, "guest": "Si in place of Al", "series": ["The resistance that guests add to the Σ3 (112)[1-10] symmetric tilt boundary of NiAl (CsCl type)", "The resistance that Si adds to conductors' grain boundaries"], "method": "Landauer transmission at zero bias between two semi-infinite perfect crystals, from plane-wave PAW DFT in our DFT code, in r²SCAN, PBEsol and LAK (the meta-GGA of Lebeda, Aschebrock and Kümmel), all on one structure. The junction's potential comes from a slab of 86 atoms, with about 15 Å or more of each crystal, k-points that span 38 Å or more, a Gaussian smearing of 0.1 eV and no search for lower electronic states. Each crystal's potential comes from a bulk run of its own. The plane waves fade out smoothly around 480 eV in r²SCAN, 360 eV in PBEsol and 570 eV in LAK. The conductance per area, G, is averaged over the electrons' energies at 300 K, with the atoms at rest, and is summed over 1,535 inequivalent k-points in r²SCAN, which the program refined. With G₁ and G₂ the perfect crystals' ballistic conductances, the specific resistance is 1/G − (1/G₁ + 1/G₂)/2, a formula that takes the arriving electrons' directions to be randomised. 1 fΩ m² is 10⁻¹⁵ Ω m². Those sizes and methods are of the cell with 4.98 guests per nm². The clean boundary has the same cutoffs, in its own repeat.", "structure_found_by": "The clean boundary is flat, ordered and at 0 K. 1,011 trials on interatomic potentials, ranked by the learned potential PET-MAD, proposed its forms, at the crystal's own composition. r²SCAN relaxed the best in a periodic bicrystal, whose boundaries are about 13 Å apart, and this is the lowest that ended soundly, or the simplest that ties with it. It was then set between two perfect crystals at r²SCAN's lattice, which were held at the offset of that bicrystal's grains, and r²SCAN relaxed the 20 Å between them again, in a slab with about 7 Å or more of each. At 1.24 guests per nm², a learned potential proposed the guest's sites, r²SCAN relaxed 4 of them, and the lowest sound one was taken. Each denser cell starts from that site in a smaller repeat, with no new search, so it needn't be the lowest form at its coverage, and whether it would form wasn't calculated. Every cell was relaxed as a bicrystal with guests at one of its two boundaries, whose grains could part and slide, and then between perfect crystals as the clean one was. The guests are an ordered array, and not a random one. The dilute guest had no moment over 0.1 μB, so no cell has spin.", "tests": "On 15 ordered grain boundaries in 11 conductors, 25 Å of each crystal in the slab changed the resistance by at most 0.5%. Relaxing a region about 10 Å thicker around each of those boundaries changed its resistance by at most 2%. As a second code, SIESTA with TBtrans repeated 200 of our smaller ordered boundaries in PBEsol, on the same structures and by the same formula. Of those, 95 had a guest, and 183 were drawn at random. It gave no result on 2 more. Our DFT code's whole resistance differed from SIESTA's by a median 1.3%, and by at most 20%. In seven null tests, in which the guest was the host's own atom in a shaken supercell, the resistance came within 1.5% of the clean boundary's, and our margin for a real change is twice that. Without the refined run, what the guests add in the main method moved by a median 0.2% of the clean boundary's resistance, and by at most 3%, in 51 cells of 19 cases. A null test at copper's coherent twin was then 3.6% off, so without that run the margin is 7% at a boundary that reflects under a tenth.", "lab_check": "We found no usable measurement of what a known amount of an impurity adds to a boundary's resistance. On elemental metals' clean boundaries this method missed its lab check, as in earlier studies, since real polycrystals resisted up to several times as much.", "the_dilute_site": {"about": "In r²SCAN, PBEsol and RPBE, on r²SCAN's structures, scaled to each method's lattice, at a fixed length and at 0 K. A negative energy favours the boundary over the guest's lowest such site in the bulk. In 20 tests, twice the area moved such an energy by about 0.04 eV on average (3 to 6% of the mean size), and by 0.2 eV at most. The lab check above isn't of these energies.", "sort": "in place of Al", "distance_from_the_boundary's_plane_A": 1.33, "segregation_energy_eV": {"r²SCAN": -0.09, "PBEsol": -0.09, "RPBE": -0.11}}, "by_coverage": [{"guests_per_nm2": 1.24, "guests'_spacing_along_their_rows_and_between_those_A": [9.5, 8.5], "doubts": ["Some of these results are doubtful; see the notes after them."], "results": {"r²SCAN": {"specific_resistance_fOhm_m2": 0.315, "conductance_per_fOhm_m2": 0.7879, "perfect_crystal's_ballistic_conductance_per_fOhm_m2": 1.05, "percent_of_channels_reflected": 24.8, "program's_estimate_of_the_k_sum's_error_in_the_conductance_percent": 0.5}, "PBEsol": {"specific_resistance_fOhm_m2": 0.304, "conductance_per_fOhm_m2": 0.7964, "perfect_crystal's_ballistic_conductance_per_fOhm_m2": 1.05, "percent_of_channels_reflected": 24.2, "program's_estimate_of_the_k_sum's_error_in_the_conductance_percent": 0.6}, "LAK": {"specific_resistance_fOhm_m2": 0.329, "conductance_per_fOhm_m2": 0.7778, "perfect_crystal's_ballistic_conductance_per_fOhm_m2": 1.05, "percent_of_channels_reflected": 25.6, "program's_estimate_of_the_k_sum's_error_in_the_conductance_percent": 0.7}}, "clean_boundary's_specific_resistance_fOhm_m2": {"r²SCAN": 0.291, "PBEsol": 0.281, "LAK": 0.306}, "added_resistance_fOhm_m2": {"r²SCAN": 0.024, "PBEsol": 0.024, "LAK": 0.023}, "added_as_percent_of_the_clean": {"r²SCAN": 8, "PBEsol": 8, "LAK": 8}, "agreement": "All 3 methods with a value have it raise the resistance, by 8%.", "in_r²SCAN": {"guest's_neighbours_within_1.25_times_its_shortest_bonds_A": {"Ni": [2.33, 2.34, 2.34, 2.35, 2.44, 2.47, 2.47], "Al": [2.6, 2.8, 2.84, 2.84]}, "widening_over_the_clean_boundary_A": -0.02, "grains'_slide_from_the_start_A": 0.05, "largest_change_in_a_distance_under_3.5_A_from_the_start_A": 0.03, "guest's_Bader_charge_e": "left out, as the program doubted its basins"}, "notes_on_the_results": {"doubts": ["In r²SCAN and PBEsol and LAK this cell or the clean one lacks the second, refined self-consistent run, so their difference is less sure."]}}, {"guests_per_nm2": 2.49, "guests'_spacing_along_their_rows_and_between_those_A": [6.4, 6.3], "doubts": ["Some of these results are doubtful; see the notes after them."], "results": {"r²SCAN": {"specific_resistance_fOhm_m2": 0.332, "conductance_per_fOhm_m2": 0.7772, "perfect_crystal's_ballistic_conductance_per_fOhm_m2": 1.05, "percent_of_channels_reflected": 25.8, "program's_estimate_of_the_k_sum's_error_in_the_conductance_percent": 0.6}, "PBEsol": {"specific_resistance_fOhm_m2": 0.321, "conductance_per_fOhm_m2": 0.7853, "perfect_crystal's_ballistic_conductance_per_fOhm_m2": 1.05, "percent_of_channels_reflected": 25.2, "program's_estimate_of_the_k_sum's_error_in_the_conductance_percent": 0.6}, "LAK": {"specific_resistance_fOhm_m2": 0.346, "conductance_per_fOhm_m2": 0.7678, "perfect_crystal's_ballistic_conductance_per_fOhm_m2": 1.05, "percent_of_channels_reflected": 26.5, "program's_estimate_of_the_k_sum's_error_in_the_conductance_percent": 0.5}}, "clean_boundary's_specific_resistance_fOhm_m2": {"r²SCAN": 0.291, "PBEsol": 0.281, "LAK": 0.306}, "added_resistance_fOhm_m2": {"r²SCAN": 0.041, "PBEsol": 0.04, "LAK": 0.04}, "added_as_percent_of_the_clean": {"r²SCAN": 14, "PBEsol": 14, "LAK": 13}, "agreement": "All 3 methods with a value have it raise the resistance, by 13% to 14%.", "in_r²SCAN": {"guest's_neighbours_within_1.25_times_its_shortest_bonds_A": {"Ni": [2.33, 2.34, 2.35, 2.35, 2.42, 2.46, 2.46], "Al": [2.6, 2.79, 2.83, 2.83]}, "widening_over_the_clean_boundary_A": -0.03, "grains'_slide_from_the_start_A": 0.15, "largest_change_in_a_distance_under_3.5_A_from_the_start_A": 0.17, "guest's_Bader_charge_e": "left out, as the program doubted its basins"}, "notes_on_the_results": {"doubts": ["In r²SCAN and PBEsol and LAK this cell or the clean one lacks the second, refined self-consistent run, so their difference is less sure."]}}, {"guests_per_nm2": 4.98, "guests'_spacing_along_their_rows_and_between_those_A": [4.0, 5.0], "doubts": ["Some of these results are doubtful; see the notes after them."], "results": {"r²SCAN": {"specific_resistance_fOhm_m2": 0.387, "conductance_per_fOhm_m2": 0.7447, "perfect_crystal's_ballistic_conductance_per_fOhm_m2": 1.05, "percent_of_channels_reflected": 28.8, "program's_estimate_of_the_k_sum's_error_in_the_conductance_percent": 0.5}, "PBEsol": {"specific_resistance_fOhm_m2": 0.373, "conductance_per_fOhm_m2": 0.7543, "perfect_crystal's_ballistic_conductance_per_fOhm_m2": 1.05, "percent_of_channels_reflected": 28.1, "program's_estimate_of_the_k_sum's_error_in_the_conductance_percent": 0.5}, "LAK": {"specific_resistance_fOhm_m2": 0.403, "conductance_per_fOhm_m2": 0.7354, "perfect_crystal's_ballistic_conductance_per_fOhm_m2": 1.04, "percent_of_channels_reflected": 29.6, "program's_estimate_of_the_k_sum's_error_in_the_conductance_percent": 0.6}}, "clean_boundary's_specific_resistance_fOhm_m2": {"r²SCAN": 0.291, "PBEsol": 0.281, "LAK": 0.306}, "added_resistance_fOhm_m2": {"r²SCAN": 0.096, "PBEsol": 0.092, "LAK": 0.097}, "added_as_percent_of_the_clean": {"r²SCAN": 33, "PBEsol": 33, "LAK": 32}, "agreement": "All 3 methods with a value have it raise the resistance, by 32% to 33%.", "in_r²SCAN": {"guest's_neighbours_within_1.25_times_its_shortest_bonds_A": {"Ni": [2.32, 2.37, 2.37, 2.41, 2.49, 2.49, 2.55], "Al": [2.58, 2.76, 2.83, 2.83]}, "widening_over_the_clean_boundary_A": -0.06, "grains'_slide_from_the_start_A": 0.11, "largest_change_in_a_distance_under_3.5_A_from_the_start_A": 0.08, "guest's_Bader_charge_e": -0.18}, "notes_on_the_results": {"doubts": ["In r²SCAN and PBEsol and LAK this cell or the clean one lacks the second, refined self-consistent run, so their difference is less sure."]}}], "the_boundary": {"about": "In r²SCAN, for the clean boundary in the periodic bicrystal. A bond joins unlike atoms within 3.1 Å. An atom is disturbed if its neighbours lie, as a root mean square, over a tenth of the shortest bond from their places in either grain.", "lattice_constants_A": [2.864, 2.864, 2.864], "energy_J_m2": 0.427, "excess_volume_A3_per_A2": 0.12, "repeat's_area_A2": 20.1, "the_boundary's_plane_is": "a mirror", "disturbed_atoms_per_nm2": 29.9, "net_bonds_missing_per_nm2": 10.0, "shortest_distances_A": {"bicrystal": {"Al–Al": 2.61, "Al–Ni": 2.43, "Ni–Ni": 2.52}, "bulk": {"Al–Al": 2.86, "Al–Ni": 2.48, "Ni–Ni": 2.86}}}, "structure_at_4.98_guests_per_nm2": {"guest's_place_among_the_atoms_between_counted_from_0": 14, "repeat_in_the_plane_A": [[4.05, 0.0, 0.0], [0.0, 4.9602, 0.0]], "lower_crystal": {"fills_the_heights_below_A": 2.979, "vectors_A": [[4.05, 0.0, 0.0], [0.0, 4.9602, 0.0], [-2.025, 1.6534, 1.1691]], "atoms_A": [["Ni", 1.012, 3.316, 3.564], ["Al", 1.012, 4.142, 5.902]]}, "atoms_between_A": [["Al", 1.012, 0.831, 3.563], ["Ni", 1.012, 3.308, 3.569], ["Al", 3.037, 2.49, 4.74], ["Ni", 3.037, 0.011, 4.725], ["Al", 1.012, 4.135, 5.902], ["Ni", 1.012, 1.66, 5.895], ["Al", 3.037, 0.825, 7.07], ["Ni", 3.037, 3.299, 7.091], ["Ni", 1.012, -0.007, 8.222], ["Al", 1.012, 2.476, 8.251], ["Al", 3.037, 4.12, 9.404], ["Ni", 3.037, 1.636, 9.437], ["Al", 1.012, 0.789, 10.555], ["Ni", 1.012, 3.266, 10.687], ["Si", 3.037, 2.455, 11.611], ["Ni", 3.037, 0.043, 11.693], ["Ni", 1.012, 1.739, 12.871], ["Al", 1.012, 4.226, 12.973], ["Al", 3.037, 2.622, 14.187], ["Ni", 3.037, 0.168, 14.216], ["Ni", 1.012, 3.436, 15.283], ["Al", 1.012, 0.957, 15.303], ["Ni", 3.037, 1.762, 16.477], ["Al", 3.037, 4.256, 16.487], ["Al", 1.012, 2.598, 17.644], ["Ni", 1.012, 0.118, 17.658], ["Ni", 3.037, 3.413, 18.803], ["Al", 3.037, 0.94, 18.823], ["Al", 1.012, 4.252, 19.988], ["Ni", 1.012, 1.775, 19.995], ["Al", 3.038, 2.606, 21.154], ["Ni", 3.037, 0.129, 21.167], ["Al", 1.013, 0.947, 22.328], ["Ni", 1.013, 3.426, 22.325]], "upper_crystal": {"fills_the_heights_above_A": 22.913, "vectors_A": [[-4.05, 0.0, 0.0], [0.0, -4.9602, 0.0], [2.025, -1.6534, 1.1691]], "atoms_A": [["Ni", 1.013, 5.08, 17.652], ["Al", 1.013, 4.254, 19.99]]}}, "run_times": ["r²SCAN relaxation between two leads, in our DFT code (58 atoms): 12 s on one H200.", "r²SCAN relaxation of a bicrystal and its third vector, in our DFT code, 2 runs (88 to 176 atoms): 57 to 323 s each on 32 vCPUs (AMD EPYC, Intel Xeon).", "r²SCAN relaxation of a bicrystal and its third vector, in our DFT code, 2 runs (88 to 176 atoms): 11 s each on one H200.", "r²SCAN relaxation between two leads, in our DFT code (232 atoms): 23 s on one H100.", "r²SCAN transmission in our DFT code, 3 runs (86 to 344 atoms): 40 to 501 s each on one H100.", "PBEsol transmission in our DFT code, 2 runs (172 to 344 atoms): 128 to 366 s each on one H100.", "LAK transmission in our DFT code, 2 runs (172 to 344 atoms): 186 to 1,034 s each on one H100.", "PBEsol transmission in our DFT code, 2 runs (86 atoms): 428 to 1,078 s each on 32 vCPUs (AMD EPYC, Intel Xeon).", "LAK transmission in our DFT code, 2 runs (86 atoms): 248 to 1,129 s each on 32 vCPUs (AMD EPYC, Intel Xeon).", "r²SCAN relaxation between two leads, in our DFT code, 2 runs (58 to 116 atoms): 36 to 73 s each on 32 vCPUs (AMD EPYC).", "r²SCAN relaxation of a bicrystal and its third vector, in our DFT code, 2 runs (44 atoms): 21 to 49 s each on 16 vCPUs (AMD EPYC, Intel Xeon).", "r²SCAN transmission in our DFT code (86 atoms): 580 s on 32 vCPUs (AMD EPYC)."]}